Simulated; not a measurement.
{"reaction": "[MoO₄]²⁻ + C₉H₇NO ⇌ [MoO₃(C₉H₆NO)(OH)]²⁻", "what": "Exchange of hydroxide, oxide or water for C₉H₇NO, to give Mo(VI) with 1 × 8-hydroxyquinolinate, at a net charge of −2", "ligand": {"name": "8-hydroxyquinolinate", "as_a_neutral_molecule": "C₉H₇NO", "SMILES_without_its_movable_protons,_and_with_its_donors_numbered": "[O-:1]c1cccc2ccc[n:2]c12"}, "about": "An equilibrium in water at 25 °C and infinite dilution, of the sort that decides what wet etches, cleans and polishes dissolve and keep in solution. A complex here has one central atom, and is given in its lowest form found, with whatever number of bound waters that has. Ions and ligands are crossed to fill series, so many of these species would really precipitate, polymerise or react further, or form too slowly to be seen, and none of that is considered.", "series": ["Exchange of hydroxide, oxide or water for C₉H₇NO, to give M(VI) with 1 × 8-hydroxyquinolinate, at a net charge of −2", "Exchange of hydroxide, oxide or water for L, with a charge of 0, to give Mo(VI) with 1 × L, at a net charge of −2", "Exchange of hydroxide, oxide or water for C₉H₇NO, to give Mo(VI) with n × 8-hydroxyquinolinate, at a net charge of −2", "Exchange of hydroxide, oxide or water for C₉H₇NO, to give Mo(VI) with 1 × 8-hydroxyquinolinate, at a net charge of q"], "method": {"solvent": "There are two models of the water, both inside a continuum. The fuller one gives each solute 12 explicit outer waters, beyond any that are bound to its centre. The other has no outer waters. The continuum has no hydrogen bonds, and hydrates small or highly charged ions too weakly, so without outer waters a reaction that neutralises charge is often too favourable by many powers of ten.", "structures": "The learned potential OrbMol-v2, with a cheap continuum and corrections from DFT, searched the number of bound waters, the donors, the protons' places, the shape and the conformation. The lowest forms were then relaxed in B3LYP-D4 by PySCF, in C-PCM water with SMD's radii, with def2-SVP on H to F, def2-TZVP on heavier atoms (less the main groups' f functions), and diffuse functions on N, chalcogens and halogens. They were ranked by their free energy in ωB97M-V, the main method, less 8 kJ/mol for each bound water, which is our estimate of its gain from outer waters. The lowest was given outer waters, as were any close second and any likely form with one or two more bound waters, which may last only among outer ones. The lowest of those was then taken, by that method and the potential's vibrations, or by DFT's own where those were in doubt. It's used in every method. The model with no outer waters uses the form from which that cluster was begun, which needn't be its own lowest. Except under its clusters, a species is described below as it is with no outer waters.", "outer_waters": "The learned potential searched about 250 arrangements of the outer waters on that form, and B3LYP-D4 relaxed the whole of the likeliest cluster in which the solute keeps its protons and ligands. Its vibrations are from one-sided differences of DFT's forces, less the potential's estimate of their anharmonic error. A solute X has the chemical potential of X(H₂O)₁₂, less that of (H₂O)₁₂ at a twelfth of the liquid's concentration. One minimum so stands for the liquid's many arrangements. Bound waters may come off as it relaxes, which leaves more than 12 outer ones, and those further ones are subtracted at water's own chemical potential. The solute's conformation isn't searched again among the waters, so it may keep an inner hydrogen bond that they would really open. A free ligand, or an ion with only water's ligands, usually has the mean of two or three independent searches. Any CCSD(T) value with outer waters is ωB97M-V's, plus what CCSD(T) changes in the reaction without them, in which each proton is for this counted as H₃O⁺ less H₂O. There is none if a species has another form among the waters.", "free_energies": "All methods share the terms for nuclear motion: a rigid rotor with B3LYP-D4's unscaled harmonic vibrations, from differences of its forces, with Grimme's free-rotor entropy for modes under about 100 cm⁻¹. Small imaginary wavenumbers, which waters' nearly free turns often give, count as real. The terms include the spin's multiplicity and the symmetry number, which for a complex and its clusters is that of its donors on the nearest ideal polyhedron, halved if it's chiral and its ligand isn't. A linear complex has the whole molecule's, if that is larger. Other forms, conformers and orbital degeneracy aren't counted. Solutes are at 1 mol/L, and water is the pure liquid.", "stand_ins": "So it searched again, with a closed-shell element standing in for the centre, for the forms and outer waters of [MoO₄]²⁻, and for the forms and outer waters of [MoO₃(C₉H₆NO)(OH)]²⁻. DFT relaxed both results with the real element, and the second was taken if it was clearly lower or a new form.", "energies": "Final energies are single points by PySCF, in the def2-TZVPD basis with density fitting, in SMD's continuum of water at 25 °C, with SMD18's radii for Br and I and at least 2 Å for each metal. Elements past Kr have def2's scalar-relativistic core potentials, and there is no other relativity, no spin–orbit coupling and no counterpoise correction. The second continuum is C-PCM, with 1.2 times the van der Waals radii (1.32 Å for H, and at least 2.4 Å for metals) and no surface tensions. The values in a vacuum are on the same structures. There most ions with two or more negative charges don't bind their last electrons, which only the basis holds in.", "water": "With outer waters, a water molecule's chemical potential is the step from (H₂O)₁₂ to (H₂O)₁₃, by the means of about 16 searches of each. Without them, it's that of one molecule in the continuum, at 55.34 mol/L.", "properties": "Charges, spins and Wiberg's bond orders are of ωB97M-V's orbitals in SMD, in intrinsic atomic orbitals that are built on the free atoms' Hartree–Fock orbitals. The frontier levels are that calculation's too, where the lowest empty one is often a diffuse state, and the dipole is about the centre of mass.", "tests": "Of 464 species that were searched again with twice the starts, 13 came out over 14 kJ/mol lower with outer waters, which is 2.5 powers of ten in a constant, and 13 as much higher. The largest fall was 25 kJ/mol. Of 925 searches of outer waters on ions that had several, 1 ended over 25 kJ/mol above their middle one, or the lower of two. Such a stray is left out, but wouldn't be noticed in a complex with a ligand, which nearly always has only one. In 189 reactions with no outer waters, ωB97M-V/def2-QZVPPD was 2.9 kJ/mol from the main method on average (4.2% of their free energies' mean size). In 189 reactions with no outer waters, ωB97M-V by Psi4 was 0.9 kJ/mol from the main method on average (1.3% of their free energies' mean size).", "runs": "The runs below include those on rival forms, whose warnings needn't apply to the forms that are used."}, "results": [{"model": "with 12 outer waters", "equation": "[MoO₄]²⁻ + C₉H₇NO ⇌ [MoO₃(C₉H₆NO)(OH)]²⁻", "known_error": "We found too few measured constants of this sort to check it. As a rough guide, this is the check of our binding constants. Against 553 binding constants that were measured, or follow from measured constants, ωB97M-V's values with 12 outer waters were 2.5 powers of ten off on average (50% of their mean size), with a mean error of +1.8.", "scatter": "Independent searches of one solute's outer waters scatter by about 6 kJ/mol, which here is a standard deviation of about 1.3 in the value.", "log₁₀ K of exchange": {"ωB97M-V": 0.3, "PBE0-D3(BJ)": -3.2, "r²SCAN-D4": -0.9}, "agreement": "The 3 methods differ in sign, and span 3.5. They share the structures and the model of the water, whose errors aren't in that spread."}, {"model": "with no outer waters", "equation": "[MoO₄]²⁻ + C₉H₇NO ⇌ [MoO₃(C₉H₆NO)(OH)]²⁻", "known_error": "We found too few measured constants of this sort to check it. As a rough guide, this is the check of our binding constants. Against 553 binding constants that were measured, or follow from measured constants, ωB97M-V's values with no outer waters were 9.3 powers of ten off on average (185% of their mean size), with a mean error of +9.3.", "log₁₀ K of exchange": {"ωB97M-V": -6.3, "PBE0-D3(BJ)": -7.3, "r²SCAN-D4": -4.7, "LC-ωPBE-D3(BJ)": -6.4}, "agreement": "The 4 methods agree in sign, and span 2.6, or 41% of ωB97M-V's value. They share the structures and the model of the water, whose errors aren't in that spread.", "in_another_continuum": {"ωB97M-V in C-PCM": -5.4}}], "free_energy's_parts_kJ_per_mol": {"ωB97M-V energy in a vacuum": -79.0, "ωB97M-V SMD solvation": 71.7, "B3LYP-D4 nuclear motion, with spin and symmetry": 43.5, "total with no outer waters": 36.2, "ωB97M-V change to the model with outer waters": -38.0, "total with 12 outer waters": -1.9}, "species": [{"species": "[MoO₄]²⁻", "spin": "singlet", "coordination_number": 4, "shape": "tetrahedral", "bonds_to_the_centre": [{"donor": "O", "B3LYP-D4_lengths_Å": [1.773, 1.773, 1.773, 1.774], "ωB97M-V_bond_orders": [1.31, 1.31, 1.31, 1.31]}], "ωB97M-V_charges_e": {"Mo": 1.81, "O, on average": -0.95}, "ωB97M-V_levels_eV": {"highest filled": -9.638, "lowest empty": 1.028}, "ωB97M-V_dipole_D": 0.01, "ωB97M-V_SMD_solvation_energy_kJ_per_mol": -935.3, "B3LYP-D4_zero_point_energy_kJ_per_mol": 28.4, "B3LYP-D4_symmetric_stretch_of_the_bonds_to_the_centre_cm⁻¹": 895, "symmetry_number": 12, "searched": {"relaxations by the learned potential": 528, "constitutions ranked by DFT": 19, "forms that DFT began to relax": 13}, "its_clusters_with_outer_waters": [{"hydrogen_bonds_given_to_the_outer_waters": 0, "hydrogen_bonds_taken_from_them": 9, "ωB97M-V_charge_on_them_e": -0.6, "B3LYP-D4_bonds_to_the_centre_Å": {"O": [1.754, 1.773, 1.779, 1.782]}, "ωB97M-V_chemical_potential_less_that_with_no_outer_waters_kJ_per_mol": -24.2}, {"hydrogen_bonds_given_to_the_outer_waters": 0, "hydrogen_bonds_taken_from_them": 8, "ωB97M-V_charge_on_them_e": -0.53, "B3LYP-D4_bonds_to_the_centre_Å": {"O": [1.768, 1.772, 1.774, 1.775]}, "ωB97M-V_chemical_potential_less_that_with_no_outer_waters_kJ_per_mol": -25.8}, {"hydrogen_bonds_given_to_the_outer_waters": 0, "hydrogen_bonds_taken_from_them": 9, "ωB97M-V_charge_on_them_e": -0.59, "B3LYP-D4_bonds_to_the_centre_Å": {"O": [1.753, 1.766, 1.784, 1.785]}, "ωB97M-V_chemical_potential_less_that_with_no_outer_waters_kJ_per_mol": -27.0}]}, {"species": "C₉H₇NO", "spin": "singlet", "the_ligands'_movable_protons_are_on": {"phenolic O": 1}, "most_positive_proton": {"on": "O", "ωB97M-V_charge_e": 0.407, "B3LYP-D4_bond_length_Å": 0.98}, "ωB97M-V_most_negative_donor's_charge_e": -0.56, "ωB97M-V_levels_eV": {"highest filled": -8.234, "lowest empty": 0.318}, "ωB97M-V_dipole_D": 4.21, "ωB97M-V_SMD_solvation_energy_kJ_per_mol": -22.0, "B3LYP-D4_zero_point_energy_kJ_per_mol": 367.7, "symmetry_number": 1, "searched": {"relaxations by the learned potential": 132, "constitutions ranked by DFT": 2, "forms that DFT began to relax": 4}, "its_clusters_with_outer_waters": [{"hydrogen_bonds_given_to_the_outer_waters": 1, "hydrogen_bonds_taken_from_them": 3, "ωB97M-V_charge_on_them_e": -0.1, "ωB97M-V_chemical_potential_less_that_with_no_outer_waters_kJ_per_mol": 27.9}, {"hydrogen_bonds_given_to_the_outer_waters": 1, "hydrogen_bonds_taken_from_them": 4, "ωB97M-V_charge_on_them_e": -0.1, "ωB97M-V_chemical_potential_less_that_with_no_outer_waters_kJ_per_mol": 25.1}, {"hydrogen_bonds_given_to_the_outer_waters": 1, "hydrogen_bonds_taken_from_them": 3, "ωB97M-V_charge_on_them_e": -0.1, "ωB97M-V_chemical_potential_less_that_with_no_outer_waters_kJ_per_mol": 20.0}]}, {"species": "[MoO₃(C₉H₆NO)(OH)]²⁻", "spin": "singlet", "coordination_number": 6, "shape": "distorted octahedral", "opposite_each_other": ["O and OH", "O and phenolic O of C₉H₆NO", "O and ring N of C₉H₆NO"], "bonds_to_the_centre": [{"donor": "phenolic O of C₉H₆NO", "B3LYP-D4_lengths_Å": [2.208], "ωB97M-V_bond_orders": [0.31]}, {"donor": "ring N of C₉H₆NO", "B3LYP-D4_lengths_Å": [2.409], "ωB97M-V_bond_orders": [0.21]}, {"donor": "O", "B3LYP-D4_lengths_Å": [1.754, 1.758, 1.769], "ωB97M-V_bond_orders": [1.46, 1.45, 1.41]}, {"donor": "OH", "B3LYP-D4_lengths_Å": [2.107], "ωB97M-V_bond_orders": [0.44]}], "ωB97M-V_charges_e": {"Mo": 1.79, "C₉H₆NO": -0.6, "O, on average": -0.84, "OH": -0.66}, "most_positive_proton": {"on": "O", "ωB97M-V_charge_e": 0.363, "B3LYP-D4_bond_length_Å": 0.967}, "ωB97M-V_levels_eV": {"highest filled": -7.55, "lowest empty": 0.409}, "ωB97M-V_dipole_D": 21.09, "ωB97M-V_SMD_solvation_energy_kJ_per_mol": -885.7, "B3LYP-D4_zero_point_energy_kJ_per_mol": 397.8, "symmetry_number": 0.5, "searched": {"relaxations by the learned potential": 352, "constitutions ranked by DFT": 36, "forms that DFT began to relax": 18}, "B3LYP-D4_harmonic_wavenumbers_cm⁻¹": "50 83 114 133 166 182 215 220 244 247 303 310 325 346 357 379 420 468 486 498 510 573 615 618 666 726 750 771 776 798 811 815 864 888 900 920 972 1008 1024 1058 1078 1118 1141 1180 1243 1252 1326 1358 1412 1432 1445 1496 1541 1622 1633 1656 3173 3187 3188 3192 3196 3213 3821", "B3LYP-D4_atoms_Å": "Mo 0.000 0.000 0.000; O -1.267 -0.362 1.771; C -0.909 -1.236 2.684; C -1.687 -1.560 3.800; C -1.239 -2.507 4.748; C -0.019 -3.150 4.624; C 0.809 -2.852 3.511; C 2.082 -3.442 3.284; C 2.815 -3.086 2.172; C 2.282 -2.136 1.269; N 1.103 -1.573 1.455; C 0.361 -1.903 2.545; H -2.653 -1.066 3.930; H -1.882 -2.733 5.604; H 0.318 -3.880 5.364; H 2.467 -4.173 4.001; H 3.797 -3.521 1.975; H 2.841 -1.835 0.378; O 1.493 0.150 -0.908; O -1.084 1.247 -0.599; O 0.861 1.250 1.462; O -0.705 -1.487 -0.649; H 0.315 1.276 2.259", "its_clusters_with_outer_waters": [{"hydrogen_bonds_given_to_the_outer_waters": 1, "hydrogen_bonds_taken_from_them": 8, "ωB97M-V_charge_on_them_e": -0.62, "B3LYP-D4_bonds_to_the_centre_Å": {"phenolic O of C₉H₆NO": [2.213], "ring N of C₉H₆NO": [2.345], "O": [1.745, 1.75, 1.779], "OH": [2.132]}, "ωB97M-V_chemical_potential_less_that_with_no_outer_waters_kJ_per_mol": -39.3}], "the_first_cluster's_B3LYP-D4_atoms_Å": "Mo 0.000 0.000 0.000; O -0.976 -0.795 1.821; C -0.346 -1.712 2.548; C -0.887 -2.294 3.690; C -0.152 -3.256 4.423; C 1.119 -3.646 4.043; C 1.708 -3.070 2.887; C 3.009 -3.385 2.411; C 3.496 -2.762 1.280; C 2.688 -1.815 0.611; N 1.473 -1.507 1.030; C 0.969 -2.106 2.142; H -1.887 -1.998 4.014; H -0.609 -3.696 5.313; H 1.681 -4.386 4.616; H 3.612 -4.120 2.951; H 4.491 -2.983 0.893; H 3.047 -1.303 -0.283; O 1.310 0.505 -1.036; O -1.311 1.139 -0.210; O 0.889 1.188 1.531; O -0.591 -1.466 -0.817; H 0.247 1.410 2.225; O -3.243 -1.641 -1.273; H -2.257 -1.629 -1.176; H -3.545 -1.504 -0.347; O -1.543 1.389 3.327; H -1.408 0.541 2.832; H -1.417 1.157 4.259; O -3.712 0.682 -2.675; H -4.133 0.406 -3.502; H -3.560 -0.161 -2.179; O 0.291 2.662 -3.699; H 0.014 3.004 -2.809; H -0.105 3.274 -4.337; O 2.049 -1.236 -3.038; H 1.729 -2.094 -2.682; H 1.892 -0.607 -2.296; O -0.469 3.538 -1.231; H 0.337 3.635 -0.671; H -0.882 2.716 -0.874; O 1.728 3.469 0.470; H 1.725 4.130 1.177; H 1.425 2.615 0.906; O -0.189 -0.036 -4.330; H 0.576 -0.504 -3.930; H -0.054 0.905 -4.082; O 3.060 0.652 2.998; H 3.069 -0.295 3.199; H 2.248 0.788 2.431; O -3.640 -1.136 1.448; H -2.665 -1.052 1.620; H -3.935 -1.873 2.003; O -4.241 1.424 2.480; H -4.175 0.527 2.088; H -3.342 1.556 2.851; O 0.861 -3.483 -1.791; H 0.297 -2.784 -1.361; H 1.434 -3.810 -1.081"}], "run_times": ["a search by a learned potential (OrbMol-v2, with a cheap continuum), with single points by B3LYP-D4 in C-PCM water in PySCF, 3 runs (3 to 18 atoms): 18 to 167 s each on 8 vCPUs (AMD EPYC).", "relaxation of the likeliest forms by B3LYP-D4 in C-PCM water, in PySCF, 3 runs (3 to 5 atoms): 17 to 63 s each on 4 vCPUs (AMD EPYC).", "a search by a learned potential (OrbMol-v2, with a cheap continuum), with single points and forces by B3LYP-D4 in C-PCM water in PySCF, 2 runs (14 to 29 atoms): 142 to 1,426 s each on 8 vCPUs (AMD EPYC).", "relaxation of the likeliest forms by B3LYP-D4 in C-PCM water, in PySCF, 3 runs (11 to 18 atoms): 102 to 179 s each on 8 vCPUs (AMD EPYC).", "a search by a learned potential (OrbMol-v2, with a cheap continuum and a closed-shell stand-in for the centre), with single points by B3LYP-D4 in C-PCM water in PySCF (11 atoms): 65 s on 8 vCPUs (AMD EPYC).", "a search by a learned potential (OrbMol-v2, with a cheap continuum and a closed-shell stand-in for the centre), with single points and forces by B3LYP-D4 in C-PCM water in PySCF, 2 runs (14 to 29 atoms): 167 to 1,518 s each on 8 vCPUs (AMD EPYC, Intel Xeon).", "vibrations by B3LYP-D4 in C-PCM water, in PySCF, 2 runs (3 to 5 atoms): 5 to 63 s each on 4 vCPUs (AMD EPYC).", "def2-TZVPD single points in PySCF, in four functionals in SMD water, and in ωB97M-V also in C-PCM and a vacuum, 4 runs (3 to 18 atoms): 11 to 536 s each on 4 vCPUs (AMD EPYC).", "a search for forms with more bound waters by a learned potential (OrbMol-v2, with a cheap continuum), with single points by B3LYP-D4 in C-PCM water in PySCF, 2 runs (11 to 26 atoms): 34 to 111 s each on 8 vCPUs (AMD EPYC).", "a search of outer waters by a learned potential (OrbMol-v2, with a cheap continuum), 7 runs (41 to 59 atoms): 584 to 2,008 s each on 32 vCPUs (AMD EPYC, Intel Xeon).", "relaxation with outer waters by B3LYP-D4 in C-PCM water, in PySCF, 9 runs (41 to 54 atoms): 560 to 1,314 s each on 16 vCPUs (AMD EPYC, Intel Xeon).", "a search of outer waters by a learned potential (OrbMol-v2, with a cheap continuum), with a closed-shell stand-in for the centre, 4 runs (41 to 59 atoms): 423 to 2,236 s each on 32 vCPUs (AMD EPYC, Intel Xeon).", "vibrations with outer waters by B3LYP-D4 in C-PCM water, in PySCF, 12 runs (41 to 59 atoms): 1,362 to 3,081 s each on 32 vCPUs (AMD EPYC, Intel Xeon).", "def2-TZVPD single points in PySCF, in three functionals in SMD water, 3 runs (41 atoms): 561 to 827 s each on 16 vCPUs (AMD EPYC, Intel Xeon).", "vibrations by B3LYP-D4 in C-PCM water, in PySCF, 2 runs (18 to 23 atoms): 266 to 971 s each on 16 vCPUs (AMD EPYC, Intel Xeon).", "def2-TZVPD single points in PySCF, in three functionals in SMD water, 4 runs (54 to 59 atoms): 693 to 2,337 s each on 32 vCPUs (AMD EPYC).", "relaxation of the likeliest forms by B3LYP-D4 in C-PCM water, in PySCF, 2 runs (26 atoms): 606 to 748 s each on 16 vCPUs (AMD EPYC).", "def2-TZVPD single points in PySCF, in four functionals in SMD water, and in ωB97M-V also in C-PCM and a vacuum, 2 runs (23 atoms): 915 to 998 s each on 8 vCPUs (AMD EPYC, Intel Xeon).", "relaxation with outer waters by B3LYP-D4 in C-PCM water, in PySCF, 2 runs (59 atoms): 1,205 to 1,425 s each on 32 vCPUs (AMD EPYC, Intel Xeon)."]}